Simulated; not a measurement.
{"subject": "Ge with Sb on 0.781% of the Ge sites (3.4×10²⁰ cm⁻³)", "series": ["Dopants on 0.781% of the Ge sites of Ge (3.4×10²⁰ cm⁻³)", "Sb in Ge"], "host": {"name": "Ge", "space_group": "Fd-3m", "conventional_vectors_ang": {"a": [5.676, 0.0, 0.0], "b": [0.0, 5.676, 0.0], "c": [0.0, 0.0, 5.676]}, "about": "Its lattice was relaxed beforehand in our DFT code, with r²SCAN. Its conduction edge is taken at L, whose valleys hold nearly all of its electrons, though at this lattice most of these methods put the valley at Γ a little lower.", "conduction_edge_at": "L", "valence_edge_at": "Γ"}, "cell": {"about": "One neutral dopant in a periodic cell with the undoped lattice, so the dopants form an ordered array, all of them substitutional, with no pairs, clusters or compensating defects. It doesn't show whether so much can be dissolved, or how much of it would be active in a real sample. In particular, one neutral dopant can't form a negative DX centre by taking another's electron.", "formula": "Ge127Sb", "nearest_dopants_apart_ang": 16.1, "vectors_ang": [[0.0, 11.353, 11.353], [11.353, 0.0, 11.353], [11.353, 11.353, 0.0]]}, "structure": {"method": "r²SCAN in VASP 6.6.1 (our patched build), on a k-mesh of 3×3×3, through Γ, with our own optimiser. PBEsol first relaxed 6 starts with no symmetry in a cell of 64 atoms: the dopant on its site, with its neighbours moved out or in, with a bond broken in either of two ways, and shaken. r²SCAN then relaxed the lowest few there, each with the symmetry that it nearly had, and the best once more with no symmetry and a bond stretched. The lowest, and up to three others that might be lower at this concentration, were then relaxed in this cell. A form with less symmetry is taken only if it's lower by about 0.03 eV. In r²SCAN, a dopant whose valence differs from the replaced atom's began with a moment, and unless one is given lost it, or was lower without it. A hybrid's own relaxation, which wasn't run, might trap a carrier that this leaves free.", "site": "Ge site, beside 4 Ge", "point_group": "-43m", "keeps_the_site's_symmetry": true, "dopant's_move_ang": 0.0, "bonds_ang": ["Ge 2.631", "Ge 2.631", "Ge 2.631", "Ge 2.631"], "the_replaced_atom's_bonds_ang": ["Ge 2.458", "Ge 2.458", "Ge 2.458", "Ge 2.458"], "atoms_near_the_dopant_ang": ["Sb 0.000 0.000 0.000", "Ge -1.519 1.519 1.519", "Ge 1.519 -1.519 1.519", "Ge -1.519 -1.519 -1.519", "Ge 1.519 1.519 -1.519", "Ge 2.868 2.868 0.017", "Ge -2.868 -2.868 0.017", "Ge 2.868 0.017 2.868", "Ge -0.017 -2.868 2.868", "Ge -2.868 0.017 -2.868", "Ge -0.017 2.868 -2.868", "Ge 0.017 2.868 2.868", "Ge -2.868 -0.017 2.868", "Ge -2.868 2.868 -0.017", "Ge 0.017 -2.868 -2.868", "Ge 2.868 -0.017 -2.868", "Ge 2.868 -2.868 -0.017"]}, "lattice_strain": {"method": "r²SCAN in VASP 6.6.1 (our patched build): the doped cell's stress, less the undoped cell's and corrected for the plane waves' cutoff and the forces left on its atoms, over the host's stiffness. This is the strain that would free the cell, to first order, averaged over the dopant's orientations. It includes the free carriers' own effect. The bands below are at the undoped lattice, and the gap's further change is the undoped host's under this strain, in r²SCAN.", "known_error": "Against measured lattices, for 17 dopants in Si, Ge, diamond, GaAs, GaSb and two oxides, the median error in the strain over the dopants' density was 0.25 Å³, or 9%, with every sign right, which passed our check. In those oxides, Nb's in SrTiO₃ was 1% too large, and Sn's in In₂O₃ 37% too small. It has no layered host. ", "mean_linear_strain_percent": 0.222, "linear_strain_over_the_dopants'_density_ang3": 6.49, "gap's_further_change_eV": -0.023}, "bands": {"method": "Each method is a self-consistent run in VASP 6.6.1 (our patched build) on the structure above, with a Gaussian smearing of 0.08 eV and no spin–orbit coupling. Our own script unfolds its orbitals by projecting them on the host's Bloch states. A doped cell's band edge is where most of the weight of the host's edge state has gone, so the dopant's own states may lie in the gap beyond it. Where the dopant splits degenerate states, an edge or valley is the mean of those that fold onto one k-point of the cell. Changes are from the same cell with no dopant, and an edge's own shift is against the mean potential at the cores of the host's atoms beyond the dopant's neighbours. A share on an atom is that of the weight within all the atoms' spheres. Carriers count as free where over half of their orbital (or 35%, if that gives a whole number of them) lies on the host's few states nearest the edge, or nearly all on its nearest dozen, and the edge itself holds some. Two filled orbitals that share one such state evenly count as one. The plane waves reach 330 eV, with the PAW files Ge_GW and Sb_GW. The undoped host's Fermi surface for that many carriers comes from fine k-meshes of its primitive cell, in the same method, at 0 K, and gives the rigid bands' values. The unfolded band's shift and slope at 2 pairs of k-points then give the values with the dopant, and those with the same carriers in a uniform background in its place. Those points lie away from the array's Bragg planes, on HSE06's surface for the nearest of 0.5, 1, 2 or 3 carriers in the cell. An ordered array also slows an orbital just by mixing in the host's states that it folds nearby, as a random alloy wouldn't. So the slope is divided by that which the same mixture of up to 14 of the nearest would have in the rigid bands. The Fermi level and the edges keep the array's repulsion between those states, except among nearly level ones, whose mean is taken. The optical mass is ne²/ε₀ωp², with ωp unscreened, so a measured plasma edge lies lower by about √ε∞. It has no enhancement by phonons. None of these functionals has the carriers' dynamical screening, which narrows a real doped crystal's gap, and only the hybrid has part of their exchange. The absorption edge is the lowest vertical transition that the carriers don't block, whether or not it's allowed, with no excitons or band tails. The band that holds no carriers is taken to shift as its edge does. The array folds host states near the conduction edge onto each other, and the dopant's self-consistent potential mixes them. The scattering potential is the root-mean-square matrix element between those that first become nearly level, about 0.02 eV from the edge and 0.96 Å⁻¹ apart, times the cell's volume. Where a second band is nearly level at the same wavevector, the mean includes the element with it too, which may be zero by symmetry. In the Born approximation the rate of scattering between them goes as its square. It isn't a mobility, and says nothing of scattering between other states. It's left out where the dopant mixes them strongly with further levels.", "known_error": "The masses missed our check against measured plasma energies: for 10 pairs of host and dopant, HSE06's median error was 32%, and the meta-GGAs' 19 to 34%. In HSE06, Mo in In₂O₃ got no mass, and counts as a miss. P in Ge was within 1%, Sn in In₂O₃ about 10% too light, C in GaAs 45% too heavy, and Nb in SrTiO₃ 65% too light. Two labs' masses for Al in ZnO themselves differ by a factor of 1.8. The rise of the absorption edge, or of the Fermi level over the valence edge, missed our check: for 10 donors in oxides and GaN, HSE06's was always above the measured one, by a median of 0.24 eV, or 82%, and the meta-GGAs' by 0.23 to 0.29 eV. It had the right order in 39 of the 41 pairs of one lab's samples that differ by over 0.05 eV. The gap's narrowing by carriers missed our check: for Si in β-Ga₂O₃ and Zn in GaAs, HSE06 gave only about 12% of that inferred from measurements, and the meta-GGAs about 5%. In our tests on F in ZnO and Al in Si, a cutoff of 620 eV with finer grids moved the meta-GGAs' change of gap, Fermi level and mass by at most 1%. For Al in 54 atoms of Si, a finer k-mesh moved HSE06's by 3%, 1% and under 1%. The array's shape matters. For 147 dopants in two shapes of cell, scaled to one concentration, r²SCAN's change of gap differed by a median of 0.012 eV (28% of it), and for one in ten by over 0.04 eV, or more than its own size. Between two shapes of cell, for 120 donors and acceptors in r²SCAN, the dopant's effect on the Fermi level differed by a median of 0.006 eV (2% of its depth), and for one in ten by over 0.04 eV (9%). Its effect on the mass differed by under 4% of the mass for nine in ten. ", "HSE06, a screened hybrid": {"k_mesh": "2×2×2, through Γ", "spin": "It was run without spin.", "outcome": "Each dopant gives 1 free electron to the host's conduction band, or 3.4×10²⁰ cm⁻³.", "undoped_gap_eV": 0.736, "gap_change_eV": -0.015, "conduction_edge": {"shift_eV": -0.045, "weight_kept_percent": 99, "on_the_dopant_percent": 1.6}, "valence_edge": {"shift_eV": -0.03, "weight_kept_percent": 100, "on_the_dopant_percent": 1.0}, "next_valleys": [{"band": "conduction", "at": "Γ", "from_the_edge_when_undoped_eV": -0.041, "change_eV": 0.009}, {"band": "conduction", "at": "0.81 of the way from Γ to X", "from_the_edge_when_undoped_eV": 0.322, "change_eV": -0.002}], "free_electrons": {"with_the_dopant": {"fermi_level_above_the_conduction_edge_eV": 0.293, "fermi_level_above_the_valence_edge_eV": 1.014, "absorption_edge's_rise_eV": 0.322, "optical_mass_in_electron_masses": 0.145, "unscreened_plasma_energy_eV": 1.8}, "undoped_in_a_uniform_background": {"gap_change_eV": -0.015, "fermi_level_above_the_conduction_edge_eV": 0.295, "absorption_edge's_rise_eV": 0.324, "optical_mass_in_electron_masses": 0.144, "unscreened_plasma_energy_eV": 1.81}, "undoped_with_rigid_bands": {"fermi_level_above_the_conduction_edge_eV": 0.293, "absorption_edge's_rise_eV": 0.337, "optical_mass_in_electron_masses": 0.145, "unscreened_plasma_energy_eV": 1.81, "states_at_the_fermi_level_per_eV_cm3": 2e+21}}, "band_at_the_fermi_surface": {"slope_over_the_undoped_band's": 1.0, "at_each_pair_of_k_points": [1.0, 1.0], "with_only_the_seven_nearest_put_down_to_the_array": 1.0, "with_the_array's_own_slowing": 0.99, "weight_kept_percent": 99, "on_the_dopant_percent": 2.1, "mostly_in_its_shell": "s", "on_the_replaced_atom_when_undoped_percent": 0.8}, "scattering_potential_for_electrons_eV_ang3": 2.0, "notes": ["In this method the undoped conduction band has another state 0.03 eV further into the gap than the edge that is followed, and so a narrower gap than is given."]}, "r²SCAN, a meta-GGA": {"k_mesh": "5×5×5, through Γ", "spin": "It was run without spin.", "outcome": "Each dopant gives 1 free electron to the host's conduction band, or 3.4×10²⁰ cm⁻³.", "undoped_gap_eV": 0.448, "gap_change_eV": -0.003, "conduction_edge": {"shift_eV": -0.031, "weight_kept_percent": 99, "on_the_dopant_percent": 1.6}, "valence_edge": {"shift_eV": -0.028, "weight_kept_percent": 100, "on_the_dopant_percent": 1.0}, "next_valleys": [{"band": "conduction", "at": "Γ", "from_the_edge_when_undoped_eV": -0.062, "change_eV": 0.011}, {"band": "conduction", "at": "0.81 of the way from Γ to X", "from_the_edge_when_undoped_eV": 0.346, "change_eV": -0.009}], "free_electrons": {"with_the_dopant": {"fermi_level_above_the_conduction_edge_eV": 0.29, "fermi_level_above_the_valence_edge_eV": 0.735, "absorption_edge's_rise_eV": 0.357, "optical_mass_in_electron_masses": 0.145, "unscreened_plasma_energy_eV": 1.8}, "undoped_in_a_uniform_background": {"gap_change_eV": -0.003, "fermi_level_above_the_conduction_edge_eV": 0.291, "absorption_edge's_rise_eV": 0.358, "optical_mass_in_electron_masses": 0.144, "unscreened_plasma_energy_eV": 1.81}, "undoped_with_rigid_bands": {"fermi_level_above_the_conduction_edge_eV": 0.291, "absorption_edge's_rise_eV": 0.361, "optical_mass_in_electron_masses": 0.144, "unscreened_plasma_energy_eV": 1.81, "states_at_the_fermi_level_per_eV_cm3": 1.9e+21}, "rigid_bands'_change_with_spin_orbit_coupling": {"fermi_level's_depth_eV": 0.0, "optical_mass_percent": 0}}, "band_at_the_fermi_surface": {"slope_over_the_undoped_band's": 1.0, "at_each_pair_of_k_points": [1.0, 1.0], "with_only_the_seven_nearest_put_down_to_the_array": 0.99, "with_the_array's_own_slowing": 0.99, "weight_kept_percent": 99, "on_the_dopant_percent": 2.0, "mostly_in_its_shell": "s", "on_the_replaced_atom_when_undoped_percent": 0.8}, "scattering_potential_for_electrons_eV_ang3": 3.0, "notes": ["In this method the undoped conduction band has another state 0.06 eV further into the gap than the edge that is followed, and so a narrower gap than is given."]}, "TASK, a meta-GGA made for band gaps": {"k_mesh": "5×5×5, through Γ", "spin": "It was run without spin.", "outcome": "Each dopant gives 1 free electron to the host's conduction band, or 3.4×10²⁰ cm⁻³.", "undoped_gap_eV": 0.785, "gap_change_eV": -0.007, "conduction_edge": {"shift_eV": -0.037, "weight_kept_percent": 99, "on_the_dopant_percent": 1.6}, "valence_edge": {"shift_eV": -0.029, "weight_kept_percent": 100, "on_the_dopant_percent": 1.0}, "next_valleys": [{"band": "conduction", "at": "Γ", "from_the_edge_when_undoped_eV": -0.077, "change_eV": 0.014}, {"band": "conduction", "at": "0.81 of the way from Γ to X", "from_the_edge_when_undoped_eV": 0.439, "change_eV": -0.013}], "free_electrons": {"with_the_dopant": {"fermi_level_above_the_conduction_edge_eV": 0.274, "fermi_level_above_the_valence_edge_eV": 1.052, "absorption_edge's_rise_eV": 0.356, "optical_mass_in_electron_masses": 0.149, "unscreened_plasma_energy_eV": 1.78}, "undoped_in_a_uniform_background": {"gap_change_eV": -0.006, "fermi_level_above_the_conduction_edge_eV": 0.276, "absorption_edge's_rise_eV": 0.359, "optical_mass_in_electron_masses": 0.148, "unscreened_plasma_energy_eV": 1.78}, "undoped_with_rigid_bands": {"fermi_level_above_the_conduction_edge_eV": 0.275, "absorption_edge's_rise_eV": 0.364, "optical_mass_in_electron_masses": 0.148, "unscreened_plasma_energy_eV": 1.78, "states_at_the_fermi_level_per_eV_cm3": 2e+21}}, "band_at_the_fermi_surface": {"slope_over_the_undoped_band's": 1.0, "at_each_pair_of_k_points": [1.0, 1.0], "with_only_the_seven_nearest_put_down_to_the_array": 0.99, "with_the_array's_own_slowing": 0.99, "weight_kept_percent": 99, "on_the_dopant_percent": 2.1, "mostly_in_its_shell": "s", "on_the_replaced_atom_when_undoped_percent": 0.8}, "notes": ["In this method the undoped conduction band has another state 0.08 eV further into the gap than the edge that is followed, and so a narrower gap than is given."]}, "LAK, a meta-GGA made for gaps and bonding": {"k_mesh": "5×5×5, through Γ", "spin": "It was run without spin.", "outcome": "Each dopant gives 1 free electron to the host's conduction band, or 3.4×10²⁰ cm⁻³.", "undoped_gap_eV": 0.754, "gap_change_eV": -0.008, "conduction_edge": {"shift_eV": -0.034, "weight_kept_percent": 99, "on_the_dopant_percent": 1.8}, "valence_edge": {"shift_eV": -0.026, "weight_kept_percent": 100, "on_the_dopant_percent": 1.0}, "next_valleys": [{"band": "conduction", "at": "Γ", "from_the_edge_when_undoped_eV": 0.032, "change_eV": 0.009}, {"band": "conduction", "at": "0.81 of the way from Γ to X", "from_the_edge_when_undoped_eV": 0.3, "change_eV": -0.007}], "free_electrons": {"with_the_dopant": {"fermi_level_above_the_conduction_edge_eV": 0.27, "fermi_level_above_the_valence_edge_eV": 1.016, "absorption_edge's_rise_eV": 0.237, "optical_mass_in_electron_masses": 0.158, "unscreened_plasma_energy_eV": 1.73}, "undoped_in_a_uniform_background": {"gap_change_eV": -0.004, "fermi_level_above_the_conduction_edge_eV": 0.271, "absorption_edge's_rise_eV": 0.242, "optical_mass_in_electron_masses": 0.157, "unscreened_plasma_energy_eV": 1.73}, "undoped_with_rigid_bands": {"fermi_level_above_the_conduction_edge_eV": 0.271, "absorption_edge's_rise_eV": 0.246, "optical_mass_in_electron_masses": 0.157, "unscreened_plasma_energy_eV": 1.73, "states_at_the_fermi_level_per_eV_cm3": 2.1e+21}}, "band_at_the_fermi_surface": {"slope_over_the_undoped_band's": 0.99, "at_each_pair_of_k_points": [0.99, 0.99], "with_only_the_seven_nearest_put_down_to_the_array": 0.99, "with_the_array's_own_slowing": 0.98, "weight_kept_percent": 98, "on_the_dopant_percent": 2.5, "mostly_in_its_shell": "s", "on_the_replaced_atom_when_undoped_percent": 0.8}, "scattering_potential_for_electrons_eV_ang3": 4.0}, "agreement": "The methods agree on the number of free carriers. At the undoped lattice the gap narrows in HSE06, and changes by no more than 0.01 eV in r²SCAN, TASK and LAK. Against the rigid bands', the optical mass changes by no more than 8% in HSE06, r²SCAN, TASK and LAK."}, "run_times": ["PBEsol relaxation of a doped cell in VASP, 6 runs (64 atoms): 191 to 329 s each on 8 vCPUs (AMD EPYC).", "r²SCAN relaxation of a doped cell in VASP (64 atoms): 533 s on 16 vCPUs (AMD EPYC).", "r²SCAN relaxation of a doped cell in VASP, 2 runs (64 to 128 atoms): 916 to 985 s each on 32 vCPUs (AMD EPYC).", "r²SCAN bands of the doped cell in VASP (128 atoms): 1,012 s on 32 vCPUs (AMD EPYC).", "r²SCAN stress of the doped cell in VASP (128 atoms): 1,891 s on 32 vCPUs (AMD EPYC).", "r²SCAN stress of the undoped cell in VASP (128 atoms): 1,614 s on 32 vCPUs (Intel Xeon).", "r²SCAN bands of the undoped cell in VASP (128 atoms): 1,692 s on 32 vCPUs (AMD EPYC).", "r²SCAN bands of the undoped cell with carriers in a uniform background in VASP (128 atoms): 1,301 s on 32 vCPUs (AMD EPYC).", "TASK bands of the doped cell in VASP (128 atoms): 955 s on 32 vCPUs (AMD EPYC).", "TASK bands of the undoped cell in VASP (128 atoms): 1,490 s on 32 vCPUs (AMD EPYC).", "TASK bands of the undoped cell with carriers in a uniform background in VASP (128 atoms): 929 s on 32 vCPUs (AMD EPYC).", "LAK bands of the doped cell in VASP (128 atoms): 1,682 s on 32 vCPUs (Intel Xeon).", "LAK bands of the undoped cell in VASP (128 atoms): 1,293 s on 32 vCPUs (AMD EPYC).", "LAK bands of the undoped cell with carriers in a uniform background in VASP (128 atoms): 904 s on 32 vCPUs (AMD EPYC).", "HSE06 bands of the doped cell in VASP (128 atoms): 11,033 s on 32 vCPUs (AMD EPYC).", "HSE06 bands of the undoped cell in VASP (128 atoms): 10,877 s on 32 vCPUs (AMD EPYC).", "HSE06 bands of the undoped cell with carriers in a uniform background in VASP (128 atoms): 9,371 s on 32 vCPUs (Intel Xeon)."]}